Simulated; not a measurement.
{"formula": "RbSH", "space_group": "P2_1/m", "property": "lattice thermal conductivity", "of": {"temperature_K": 600}, "method": {"name": "the phonons' Boltzmann equation with three-phonon, four-phonon and isotope scattering, and wave-like tunnelling between branches, on forces from r²SCAN+rVV10", "program": "The DFT code, phono3py 4.13 and FourPhonon 1.3, with our own scripts for the force constants", "known_error": "In our tests near 300 K, some in PBEsol, crystals that were too anharmonic for this method or had imaginary modes came out at 0.3 to 4 times the measured value."}, "notes": ["The crystal is taken as perfectly ordered, and any mixing of its elements on one kind of site, as in a solid solution, would usually lower the conductivity, and greatly if their masses differ widely.", "Wavevectors q are in the reciprocal axes of the conventional cell.", "The remaining notes are on the crystal's structure and ground state.", "A real form can lie above another if it is made at high pressure or temperature. DFT can also misrank two forms, as r²SCAN puts rutile above anatase, and hcp Co above bcc.", "The gap in r²SCAN+rVV10 is typically 20 to 30% too narrow, by our tests."], "caution": "Some of these results are doubtful; see the notes after them.", "structure": {"cell": {"a": 4.498, "b": 5.12, "c": 6.825, "beta": 102.24}, "sites": [["Rb", "2e", 0.2329, 0.25, 0.2619], ["H", "2e", 0.5278, 0.25, 0.8985], ["S", "2e", 0.2644, 0.25, 0.761]], "relaxed_in": "r²SCAN+rVV10", "starting_structure": "a calculated one from the Materials Project"}, "values": {"conductivity_W_per_m_K": null}, "ground_state": {"method": "r²SCAN+rVV10", "program": "dft", "energy_above_hull_meV_per_atom": 13, "magnetic_order": "none"}, "notes_on_the_results": {"notes": ["The conductivity isn't settled, since in displacements as large as thermal motion's at 600 K the cubic forces are 47.0% of the harmonic ones, and we trust force constants of the lattice at rest only up to 30%. The fitted force constants give no imaginary phonon.", "Its phonons' widths are on average 91.1% of their frequencies, counting none as over 100%, where we trust this perturbation theory only up to 8%. Without four-phonon scattering, whose calculated rates are unsure once they are so high, the mean width would be 22.4%. The solution itself came to 0.71 W/(m K), as a mean over directions. That and the figures below may be far off, and count as no values. In our tests, crystals that were too anharmonic mostly came out at 0.4 to 0.9 times their measured conductivities, but CuI at 4 times. The force constants were fitted to the forces in 244 randomly displaced supercells, with Born charges found by perturbation theory with r²SCAN.", "By direction, the solution came to 1.06 W/(m K) along a, 0.12 along b and 0.58 along c, and its principal values are 0.12, 0.13 and 1.86. The lowest lies along b.", "The heat capacity is 1.42 MJ/(m³ K). In displacements as large as classical thermal motion's, the cubic forces are 47% of the harmonic ones. The strongest bonds set that figure, which says little of a loosely held atom. Over all the modes, most of which carry little heat, the phonons' widths are on average 91.1% of their frequencies, and would be 22.4% without four-phonon scattering. Four-phonon collisions make 83% of the scattering of those that carry the heat.", "Half of the heat is carried by phonons below 40 cm⁻¹, and nine tenths below 74, in a spectrum that reaches 2647 and whose widest gap runs from 417 to 2642. Half is carried by free paths of over 0.43 nm, in modes that hold 2.7% of the heat capacity. Half is carried by phonons that are faster than 2.1 km/s, and half by those that live longer than 0.21 ps. These medians follow whichever modes still carry the heat, so more scattering can raise them. Those figures are of the mean over directions. In the worst one, half of the heat is carried by modes that hold 1.9% of the heat capacity, and the carriers' velocities have a median component that way of 1.6 km/s, and their lifetimes a median of 0.16 ps. In the best, those are 1.2%, 1.4 km/s and 0.29 ps.", "By frequency, in steps of 20 cm⁻¹ from zero, the shares of the heat are 19, 31, 30, 13, 1 and 1%, with 4% above 120. By branch, counted from the lowest at each wavevector, the first 6 carry 27, 25, 21, 8, 9 and 4%, and the other 12 together 5%.", "These are the 8 modes with the largest shares of the heat on this mesh of 2,145 wavevectors, each with its number of equivalent wavevectors, its frequency, speed and lifetime, and their joint share: branch 3 at q = (1/15, 0, 0), ×2, 14 cm⁻¹, 2.8 km/s, 2.5 ps, 1.6%; branch 3 at q = (1/15, 0, −1/11), ×2, 19 cm⁻¹, 3.4 km/s, 1.8 ps, 1.6%; branch 3 at q = (0, 0, 1/11), ×2, 17 cm⁻¹, 3.8 km/s, 1.3 ps, 1.3%; branch 3 at q = (1/15, 0, 1/11), ×2, 20 cm⁻¹, 3.3 km/s, 1.9 ps, 1.3%; branch 3 at q = (1/15, 1/13, 0), ×4, 27 cm⁻¹, 3.8 km/s, 0.63 ps, 1.2%; branch 3 at q = (0, 1/13, 0), ×2, 17 cm⁻¹, 3.3 km/s, 1.1 ps, 1.0%; branch 3 at q = (1/15, 1/13, −1/11), ×4, 28 cm⁻¹, 3.6 km/s, 0.57 ps, 1.0%; branch 2 at q = (0, 0, 1/11), ×2, 6 cm⁻¹, 1.2 km/s, 6.8 ps, 0.8%. The modes nearest Γ also stand for the longer waves that the mesh misses, so their shares, and those of the lowest frequencies, depend on the mesh. The four-phonon rates are sampled at random, so the lifetime and share of a mode that is scattered mostly that way can be far off.", "It would be 78% higher without four-phonon scattering, the same with one isotope of each element, and the same by relaxation times. Tunnelling between modes gives 92% of it, or 0.65 W/(m K), which is left out of the shares of the heat above. In grains of 100 nm, whose walls scatter every phonon, it is 0.71 W/(m K), or 100% as much. That includes 0.65 W/(m K) of tunnelling, which was calculated again with the walls' scattering added to the modes' widths. Of the heat in those grains, tunnelling aside, half is carried below 40 cm⁻¹ and nine tenths below 74, and the lowest three branches carry 73%. With tunnelling, the conductivity within such a grain is 1.06 W/(m K) along a, 0.12 along b and 0.58 along c. Tunnelling isn't calculated again for the mean values without four-phonon scattering and with one isotope of each element, but is held at 0.65 W/(m K).", "By the fitted force constants, the lowest optical mode at Γ is 35 cm⁻¹, moving the atoms mostly along b, with 73% of its kinetic energy on Rb and 26% on S; and the lowest mode of the waves that double the cell, at q = (0, 0, 1/2), is 17 cm⁻¹, moving the atoms mostly along b, with 75% of its kinetic energy on Rb and 23% on S. Under 40 cm⁻¹ the fit can be off by tens of cm⁻¹, and can hide a weak instability. A mode can be low because its atoms are heavy, so these shares needn't show which atom is held most loosely.", "At 600 K its phonons are strongly damped. Heat then also shifts their frequencies, which is left out, and can change the value by a third or more. The widths and the four-phonon share may be too high, and the conductivity too low, since the crystal has stiff bonds, with phonons up to 2647 cm⁻¹, and where such bonds swing, as in a molecular ion, this method can overstate four-phonon scattering. Hydrogen's zero-point motion is large, and its effect on the force constants is left out. In our test, r²SCAN gave LiH 1.5 times its measured conductivity, and NaH 3 times a pressed pellet's.", "In its harmonic spectrum, by frozen waves, a mode at Γ or on the zone's boundary is too soft, beside the calculation's noise, to be sure of its frequency or that it's real.", "The remaining notes are on the crystal's structure and ground state.", "The crystal lies 13 meV per atom above another structure of this formula, one built by analogy with a form of CsHS, in space group I4/m."]}, "run_times": {"this_property": ["Drawing of randomly displaced supercells: 1 s on 4 vCPUs (AMD EPYC).", "r²SCAN+rVV10 single point, 106 runs: from 5 s (30 atoms, 2×2×2 k-mesh) to 13 s (30 atoms, 3×3×3 k-mesh) on 16 vCPUs (AMD EPYC), summing to 12 min.", "r²SCAN+rVV10 single point, 142 runs: from 5 s (18 atoms, 16 k-points) to 16 s (24 atoms, 12 k-points) on 4 vCPUs (AMD EPYC), summing to 25 min.", "r²SCAN DFPT permittivity and Born charges with their ground state (6 atoms, 60 k-points, further k-points of its own for the field's response): 10 s on 16 vCPUs (AMD EPYC).", "phono3py and FourPhonon, phonon Boltzmann transport with three-phonon scattering and randomly sampled four-phonon processes, after a fit of force constants to given forces (6 atoms, 2,145 three-phonon q-points): 5.1 min on 16 vCPUs (Intel Xeon).", "Together these used 6.4 vCPU-hours."]}}